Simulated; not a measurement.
{"formula": "Rb3Fe2S4", "space_group": "Pnma", "property": "refractive index and optical absorption", "method": {"name": "r²SCAN+rVV10 by independent particles, moved to HSE06's gap, without excitons, local fields, phonons or spin–orbit coupling", "program": "dft", "known_error": "We have no test on magnets, and in our tests on 54 other crystals with direct gaps over 1.2 eV, it missed the refractive index measured below the gap by 3% on average."}, "notes": ["In a magnet one shift for all transitions is crude, and those within an ion's own shell, which colour many such crystals, are missing.", "HSE06 can open a false gap in a magnetic chalcogenide, pnictide or intermetallic compound of V, Cr, Fe, Co or Ni that is really a metal, or make a real gap far too wide: in one of our tests three times the measured one.", "The onsets share the error of HSE06's gap. In our tests on 44 magnetic insulators of 3d metals, HSE06 missed the measured gap, mostly an edge of absorption, by 0.7 eV on average, and was usually too wide.", "Coordinates of k are in the reciprocal axes of the conventional cell.", "The remaining notes are on the crystal's structure and ground state.", "Without a U, the gap in r²SCAN+rVV10 of a compound with moments on an open d shell can be several times too narrow.", "r²SCAN+rVV10 can choose the wrong magnetic order, or give one to a crystal that really has none."], "structure": {"cell": {"a": 7.357, "b": 10.992, "c": 11.912}, "sites": [["Rb", "4c", 0.0815, 0.25, 0.2291], ["Rb", "8d", 0.0666, 0.0707, 0.8624], ["Fe", "8d", 0.0517, 0.1234, 0.5309], ["S", "4c", 0.2811, 0.25, 0.4698], ["S", "4c", 0.4148, 0.25, 0.8449], ["S", "8d", 0.1488, 0.555, 0.6076]], "relaxed_in": "r²SCAN+rVV10", "starting_structure": "a calculated one from the Materials Project"}, "values": {"refractive_index_at_long_wavelengths": 2.11, "electronic_permittivity": 4.46, "refractive_index_at_589_nm": 2.3, "refractive_index_at_589_nm_by_polarisation": {"along a": 2.12, "along b": 2.62, "along c": 2.11}, "birefringence_at_long_wavelengths": 0.315, "birefringence_at_589_nm": 0.515, "abbe_number": null, "onset_of_direct_absorption_at_1_per_μm_eV": 2.5, "onset_above_band_gap_eV": 0.03, "onset_of_direct_absorption_at_10_per_μm_eV": 2.57, "direct_absorption_at_589_nm_per_μm": 0, "efficiency_of_an_ideal_solar_cell_0.5_μm_thick_by_direct_absorption_percent": 10.0}, "ground_state": {"method": "r²SCAN+rVV10", "program": "dft", "energy_above_hull_meV_per_atom": 0, "magnetic_order": "antiferromagnetic"}, "notes_on_the_results": {"notes": ["Every transition is moved up by 1.20 eV, which makes the least direct gap 2.48 eV, as in HSE06. That is also its band gap, to within 0.02 eV.", "The transition across r²SCAN+rVV10's least direct gap, at the zone-boundary point k = (0, 0.5, 0), is forbidden or nearly so: its Kane energy 2|p|²/m is under 0.01 eV. The first transition at that point whose mean Kane energy is 1 eV or more lies 1.36 eV higher. But absorption is strong just above that gap, so the transition across the least direct gap doesn't describe the edge.", "The polarisations' onsets lie close together: their spread, from where one reaches 1 per μm to where all do, is 0.03 eV.", "Up to 9 eV, the mean ε₂, smoothed by 0.1 eV, has 6 peaks, of which the lowest in energy and the most prominent are 0.76 at 2.6 eV, 4.9 at 3.1 eV, 3.6 at 3.7 eV and 3.9 at 5.5 eV.", "The mean index rises by 0.4519 from 656 to 486 nm, for an Abbe number of 2.9, which doesn't count, since the crystal absorbs at or near those wavelengths.", "Sunlight (AM1.5G) offers 6.6 mA/cm² above the band gap of 2.47 eV, of which a film 500 nm thick on a mirror, with no reflection at its front, absorbs 5.0. With only the radiative loss of a perfect absorber with that gap, a film's efficiency would be 10.0%."]}, "run_times": {"this_property": ["HSE06 single point with band energies (36 atoms, 4 k-points, bands at 7 k-points, spin-polarised): 89 s on 32 vCPUs (AMD EPYC).", "r²SCAN+rVV10 single point with independent-particle optics (36 atoms, 54 k-points, 378 bands, k·p interpolation between the k-points, spin-polarised): 4.3 min on 16 vCPUs (AMD EPYC).", "r²SCAN+rVV10 single point with independent-particle optics (36 atoms, 54 k-points, 1 k-point for the optics, 94 empty bands, spin-polarised): 3.0 min on 16 vCPUs (AMD EPYC).", "Together these used 2.7 vCPU-hours."]}}